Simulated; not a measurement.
{"material": "Pd(001) on LiF(001) (rock salt structure)", "family": "metal films on oxides and halides", "design": {"metal": "Pd(001)", "substrate": "LiF(001)"}, "interface": "Pd(001) on LiF(001) (rock salt structure)", "metal_structure": "fcc", "model": "A clean film on a clean face, at 0 K. It is strained to a common cell with at least six of its atoms to a layer, and never to a smaller one or a multiple of that, even where the two lattices match, so it usually meets the face at many different sites. The work of adhesion is the work to part them, or twice the metal's surface energy if that is less. The contact angle follows from it by the Young–Dupré equation.", "method": "r²SCAN+rVV10 with PAW at 450 eV, in the DFT code. The learned potential PET-MAD searched for the face's reconstruction and the film's placing, and DFT relaxed the lowest that it found, with the ceramic's lower half held and the film's outer layers rigid. There is no dipole correction. Each material's crystal and surface energy, and an insulator's band edges, were calculated once beforehand, and aren't among this design's timed runs.", "check_against_measurements": {"summary": "The work of adhesion was compared with published wetting, mostly read at second hand (Harding 1970, Ogino 1973, Li 1992, Gladkikh 2015, and others). Nearly all is of liquid drops, whose works were divided by 0.78, the median ratio of the liquids' measured tensions to the calculated surface energies. On 46 pairs, changes were 0.73 J/m² off, against 0.84 for predicting none, but changes of substrate alone were no better than predicting none, and Fe, Co and Ni on silica came out about 1 J/m² too low. So the least change is supported only for a change of metal. A single contact angle, fitted to all pairs, does better, at 0.60. Pairs that reacted in the laboratory were left out, though some are allowed here, such as Ti on MgO. The angle was not scored, and the height and the barrier are unchecked. Three pairs that were found later, on Y₂O₃ and BaTiO₃, were missed by 0.4 to 0.6 J/m², and leave those figures nearly as they are. Only 16 of the listed crystals were compared, so the rest are unchecked, as are films of Sb, Bi and compounds.", "properties": {"work of adhesion": {"bar": "missed, with an error in a change of 0.73 J/m² where at most 0.45 was allowed, and 73% of signs right where 80% were needed", "least_change_taken_as_resolved": "0.8 J/m²"}}, "failed": {"a work of adhesion's change between two substrates": "an error in a change of 0.68 J/m², against a bar of 0.45 and 0.60 for predicting no change"}}, "known_limit": "The work to part is the strained film's, while the metal's surface energy is the unstrained one. The contact angle, the cap on the work of adhesion and any interface energy therefore mix the two, and may be biased where the strain changes the film's area by over 5%, as it does in this cell. The size of that bias wasn't calculated.", "work_of_adhesion_J_per_m2": 0.49, "work_to_part_J_per_m2": 0.49, "work_to_part_before_sides_relax_J_per_m2": 0.51, "work_to_part_by_PET_MAD_J_per_m2": 0.29, "given_back_as_sides_relax_J_per_m2": {"film": 0.0, "ceramic": 0.01}, "contact_angle_degrees": 140, "metal_surface_energy_J_per_m2": 2.1, "ceramic_surface_energy_mean_of_both_faces_J_per_m2": 0.54, "first_layer_above_highest_ceramic_atom_angstrom": 2.73, "first_layer_to_nearest_ceramic_atom": {"Pd–F": {"least_angstrom": 2.72, "mean_angstrom": 2.99, "film_atoms": 10, "film_atoms_near_the_least": 6, "near_means_within_angstrom": 0.35}, "Pd–Li": {"least_angstrom": 2.91, "mean_angstrom": 3.05, "film_atoms": 10, "film_atoms_near_the_least": 10, "near_means_within_angstrom": 0.35}}, "in_the_top_angstrom_of_a_cell_of_the_bare_face": "1 F and 1 Li", "area_angstrom2": 71.0, "film_principal_strains": [-0.0314, -0.0314], "angle_as_laid_between_film_shortest_in_plane_bond_and_face_shortest_repeat_degrees": 18.4, "k_mesh": [3, 3, 1], "electron_barrier_with_HSE06_edges_eV": 6.83, "ceramic_HSE06_gap_on_its_mesh_eV": 11.8, "barrier_range_over_the_middle_atoms_eV": 0.04, "barrier_definition": "The bulk's HSE06 conduction edge, lined up on the electrostatic potential at the slab's middle atoms, less the slab's r²SCAN+rVV10 Fermi level. The range is the span of those atoms' line-ups. That span is between single sites of a thin, relaxed slab, and isn't the mean's error. In 173 test designs the innermost atoms alone moved the mean by at most about 0.25 eV.", "bulk_HSE06_and_r2SCAN_edges_seconds_on_16_CPUs": 9, "structure_relaxed_by_PET_MAD": {"cell_angstrom": [[8.428, 0.0, 0.0], [0.0, 8.428, 0.0], [0.0, 0.0, 27.847]], "elements": ["F", "F", "F", "F", "F", "F", "F", "F", "F", "Li", "Li", "Li", "Li", "Li", "Li", "Li", "Li", "Li", "F", "F", "F", "F", "F", "F", "F", "F", "F", "Li", "Li", "Li", "Li", "Li", "Li", "Li", "Li", "Li", "F", "F", "F", "F", "F", "F", "F", "F", "F", "Li", "Li", "Li", "Li", "Li", "Li", "Li", "Li", "Li", "F", "F", "F", "F", "F", "F", "F", "F", "F", "Li", "Li", "Li", "Li", "Li", "Li", "Li", "Li", "Li", "F", "F", "F", "F", "F", "F", "F", "F", "F", "Li", "Li", "Li", "Li", "Li", "Li", "Li", "Li", "Li", "Pd", "Pd", "Pd", "Pd", "Pd", "Pd", "Pd", "Pd", "Pd", "Pd", "Pd", "Pd", "Pd", "Pd", "Pd", "Pd", "Pd", "Pd", "Pd", "Pd", "Pd", "Pd", "Pd", "Pd", "Pd", "Pd", "Pd", "Pd", "Pd", "Pd", "Pd", "Pd", "Pd", "Pd", "Pd", "Pd", "Pd", "Pd", "Pd", "Pd"], "positions_angstrom": [[1.404, 1.407, 5.5], [1.404, 4.216, 5.5], [1.404, 7.026, 5.5], [4.214, 1.407, 5.5], [4.214, 4.216, 5.5], [4.214, 7.026, 5.5], [7.023, 1.407, 5.5], [7.023, 4.216, 5.5], [7.023, 7.026, 5.5], [0.0, 0.003, 5.559], [0.0, 2.812, 5.559], [0.0, 5.622, 5.559], [2.81, 0.003, 5.559], [2.81, 2.812, 5.559], [2.81, 5.622, 5.559], [5.619, 0.003, 5.559], [5.619, 2.812, 5.559], [5.619, 5.622, 5.559], [0.0, 0.002, 7.512], [0.0, 2.812, 7.512], [0.0, 5.621, 7.512], [2.81, 0.002, 7.512], [2.81, 2.812, 7.512], [2.81, 5.621, 7.512], [5.619, 0.002, 7.512], [5.619, 2.812, 7.512], [5.619, 5.621, 7.512], [1.405, 1.407, 7.5], [1.405, 4.216, 7.5], [1.405, 7.026, 7.5], [4.215, 1.407, 7.5], [4.215, 4.216, 7.5], [4.215, 7.026, 7.5], [7.024, 1.407, 7.5], [7.024, 4.216, 7.5], [7.024, 7.026, 7.5], [1.405, 1.405, 9.497], [1.405, 4.214, 9.497], [1.405, 7.024, 9.497], [4.214, 1.405, 9.497], [4.214, 4.214, 9.497], [4.214, 7.024, 9.497], [7.024, 1.405, 9.497], [7.024, 4.214, 9.497], [7.024, 7.024, 9.497], [0.0, 0.0, 9.497], [0.0, 2.81, 9.497], [0.0, 5.619, 9.497], [2.81, 0.0, 9.497], [2.81, 2.81, 9.497], [2.81, 5.619, 9.497], [5.619, 0.0, 9.497], [5.619, 2.81, 9.497], [5.619, 5.619, 9.497], [8.434, 8.436, 11.538], [8.421, 2.805, 11.537], [8.429, 5.623, 11.519], [2.807, 8.439, 11.522], [2.798, 2.811, 11.522], [2.806, 5.625, 11.511], [5.63, 8.427, 11.525], [5.62, 2.8, 11.521], [5.624, 5.618, 11.51], [1.399, 1.414, 11.486], [1.394, 4.218, 11.482], [1.408, 7.033, 11.482], [4.211, 1.405, 11.481], [4.207, 4.213, 11.481], [4.217, 7.027, 11.482], [7.021, 1.399, 11.486], [7.016, 4.208, 11.481], [7.029, 7.023, 11.481], [1.396, 1.437, 13.611], [1.378, 4.236, 13.546], [1.43, 7.051, 13.561], [4.21, 1.405, 13.536], [4.195, 4.215, 13.521], [4.234, 7.024, 13.527], [7.02, 1.379, 13.613], [6.998, 4.198, 13.55], [7.052, 7.008, 13.56], [8.456, 8.422, 13.494], [8.389, 2.828, 13.496], [8.431, 5.621, 13.459], [2.842, 8.461, 13.466], [2.784, 2.854, 13.469], [2.817, 5.645, 13.443], [5.635, 8.383, 13.476], [5.576, 2.781, 13.465], [5.617, 5.592, 13.442], [6.255, 3.544, 16.3], [3.735, 2.676, 16.327], [1.211, 1.814, 16.242], [7.084, 1.008, 16.237], [5.395, 6.058, 16.344], [2.886, 5.187, 16.35], [0.364, 4.356, 16.305], [4.556, 0.148, 16.32], [2.034, 7.702, 16.295], [7.92, 6.889, 16.292], [7.939, 2.663, 18.326], [5.416, 1.831, 18.341], [2.868, 0.984, 18.34], [0.344, 0.151, 18.323], [7.097, 5.2, 18.348], [4.567, 4.354, 18.362], [2.027, 3.502, 18.348], [6.257, 7.743, 18.342], [3.717, 6.892, 18.36], [1.183, 6.048, 18.348], [6.248, 3.515, 20.401], [3.719, 2.672, 20.401], [1.19, 1.83, 20.401], [7.09, 0.987, 20.401], [5.405, 6.044, 20.401], [2.876, 5.201, 20.401], [0.348, 4.358, 20.401], [4.562, 0.144, 20.401], [2.033, 7.73, 20.401], [7.933, 6.887, 20.401], [7.933, 2.672, 22.347], [5.405, 1.83, 22.347], [2.876, 0.987, 22.347], [0.348, 0.144, 22.347], [7.09, 5.201, 22.347], [4.562, 4.358, 22.347], [2.033, 3.515, 22.347], [6.248, 7.73, 22.347], [3.719, 6.887, 22.347], [1.19, 6.044, 22.347]]}, "structure_relaxed_by_DFT": {"cell_angstrom": [[8.428, 0.0, 0.0], [0.0, 8.428, 0.0], [0.0, 0.0, 27.847]], "elements": ["F", "F", "F", "F", "F", "F", "F", "F", "F", "Li", "Li", "Li", "Li", "Li", "Li", "Li", "Li", "Li", "F", "F", "F", "F", "F", "F", "F", "F", "F", "Li", "Li", "Li", "Li", "Li", "Li", "Li", "Li", "Li", "F", "F", "F", "F", "F", "F", "F", "F", "F", "Li", "Li", "Li", "Li", "Li", "Li", "Li", "Li", "Li", "F", "F", "F", "F", "F", "F", "F", "F", "F", "Li", "Li", "Li", "Li", "Li", "Li", "Li", "Li", "Li", "F", "F", "F", "F", "F", "F", "F", "F", "F", "Li", "Li", "Li", "Li", "Li", "Li", "Li", "Li", "Li", "Pd", "Pd", "Pd", "Pd", "Pd", "Pd", "Pd", "Pd", "Pd", "Pd", "Pd", "Pd", "Pd", "Pd", "Pd", "Pd", "Pd", "Pd", "Pd", "Pd", "Pd", "Pd", "Pd", "Pd", "Pd", "Pd", "Pd", "Pd", "Pd", "Pd", "Pd", "Pd", "Pd", "Pd", "Pd", "Pd", "Pd", "Pd", "Pd", "Pd"], "positions_angstrom": [[1.404, 1.407, 5.5], [1.404, 4.216, 5.5], [1.404, 7.026, 5.5], [4.214, 1.407, 5.5], [4.214, 4.216, 5.5], [4.214, 7.026, 5.5], [7.023, 1.407, 5.5], [7.023, 4.216, 5.5], [7.023, 7.026, 5.5], [0.0, 0.003, 5.559], [0.0, 2.812, 5.559], [0.0, 5.622, 5.559], [2.81, 0.003, 5.559], [2.81, 2.812, 5.559], [2.81, 5.622, 5.559], [5.619, 0.003, 5.559], [5.619, 2.812, 5.559], [5.619, 5.622, 5.559], [0.0, 0.002, 7.512], [0.0, 2.812, 7.512], [0.0, 5.621, 7.512], [2.81, 0.002, 7.512], [2.81, 2.812, 7.512], [2.81, 5.621, 7.512], [5.619, 0.002, 7.512], [5.619, 2.812, 7.512], [5.619, 5.621, 7.512], [1.405, 1.407, 7.5], [1.405, 4.216, 7.5], [1.405, 7.026, 7.5], [4.215, 1.407, 7.5], [4.215, 4.216, 7.5], [4.215, 7.026, 7.5], [7.024, 1.407, 7.5], [7.024, 4.216, 7.5], [7.024, 7.026, 7.5], [1.405, 1.405, 9.497], [1.405, 4.214, 9.497], [1.405, 7.024, 9.497], [4.214, 1.405, 9.497], [4.214, 4.214, 9.497], [4.214, 7.024, 9.497], [7.024, 1.405, 9.497], [7.024, 4.214, 9.497], [7.024, 7.024, 9.497], [0.0, 0.0, 9.497], [0.0, 2.81, 9.497], [0.0, 5.619, 9.497], [2.81, 0.0, 9.497], [2.81, 2.81, 9.497], [2.81, 5.619, 9.497], [5.619, 0.0, 9.497], [5.619, 2.81, 9.497], [5.619, 5.619, 9.497], [8.433, 8.435, 11.501], [8.424, 2.803, 11.499], [8.429, 5.621, 11.491], [2.807, 8.438, 11.493], [2.799, 2.808, 11.491], [2.806, 5.624, 11.484], [5.629, 8.429, 11.492], [5.62, 2.8, 11.491], [5.624, 5.616, 11.484], [1.403, 1.41, 11.482], [1.4, 4.218, 11.491], [1.409, 7.03, 11.49], [4.214, 1.405, 11.493], [4.21, 4.213, 11.489], [4.219, 7.025, 11.489], [7.024, 1.401, 11.484], [7.021, 4.209, 11.49], [7.03, 7.021, 11.49], [1.398, 1.426, 13.55], [1.388, 4.229, 13.493], [1.422, 7.044, 13.504], [4.212, 1.404, 13.494], [4.201, 4.213, 13.468], [4.231, 7.024, 13.472], [7.024, 1.386, 13.547], [7.009, 4.197, 13.497], [7.045, 7.012, 13.503], [8.444, 8.423, 13.483], [8.41, 2.82, 13.481], [8.433, 5.62, 13.462], [2.832, 8.441, 13.466], [2.795, 2.834, 13.463], [2.818, 5.636, 13.446], [5.63, 8.405, 13.466], [5.593, 2.798, 13.463], [5.618, 5.6, 13.447], [6.254, 3.541, 16.286], [3.737, 2.674, 16.298], [1.209, 1.818, 16.236], [7.08, 1.0, 16.234], [5.388, 6.051, 16.321], [2.885, 5.188, 16.323], [0.363, 4.358, 16.28], [4.547, 0.141, 16.293], [2.025, 7.7, 16.277], [7.913, 6.882, 16.271], [7.939, 2.665, 18.295], [5.413, 1.828, 18.307], [2.868, 0.983, 18.306], [0.342, 0.148, 18.292], [7.096, 5.201, 18.314], [4.566, 4.353, 18.325], [2.029, 3.502, 18.311], [6.251, 7.74, 18.308], [3.712, 6.891, 18.323], [1.182, 6.044, 18.313], [6.247, 3.514, 20.343], [3.718, 2.672, 20.343], [1.19, 1.829, 20.343], [7.09, 0.986, 20.343], [5.404, 6.043, 20.343], [2.876, 5.2, 20.343], [0.347, 4.357, 20.343], [4.561, 0.143, 20.343], [2.033, 7.729, 20.343], [7.933, 6.886, 20.343], [7.933, 2.672, 22.289], [5.404, 1.829, 22.289], [2.876, 0.986, 22.289], [0.347, 0.143, 22.289], [7.09, 5.2, 22.289], [4.561, 4.357, 22.289], [2.033, 3.514, 22.289], [6.247, 7.729, 22.289], [3.718, 6.886, 22.289], [1.19, 6.043, 22.289]]}, "run_times": ["search of a film's placings with PET-MAD (130 atoms): 61 s on 16 vCPUs (AMD EPYC).", "r²SCAN+rVV10 relaxation of a slab, 5 runs (40 to 130 atoms): 35 to 189 s each on 16 vCPUs (AMD EPYC, Intel Xeon).", "r²SCAN+rVV10 levels of a slab (130 atoms): 74 s on 16 vCPUs (AMD EPYC)."]}